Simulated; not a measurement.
{"formula": "MgSi", "space_group": "P-1", "property": "electric field gradients and quadrupole couplings", "method": {"name": "r²SCAN", "program": "dft", "known_error": "In our tests on 74 crystals, 83 quadrupole couplings of various elements lay typically 10% from the measured ones, and within 25% four times in five, though small ones can be far off."}, "notes": ["The gradients are for atoms at rest. Vzz is the tensor's principal value of largest size. A coupling is the size of eQVzz/h, for the isotope's tabulated quadrupole moment Q (Stone, IAEA, INDC(NDS)-0833, 2021). A site's number counts its element's sites in the structure's order."], "caution": "Some of these results are doubtful; see the notes after them.", "values": {"sites": {"Mg1": {"Vzz_1e21_V_per_m2": 1.45, "asymmetry": 0.45, "Vzz_axis": "at 87° to its shortest bond (to Si)", "isotope": "25Mg", "quadrupole_coupling_size_MHz": 6.96, "highest_NQR_line_MHz": 2.01}, "Mg2": {"Vzz_1e21_V_per_m2": -0.46, "asymmetry": 0.99, "isotope": "25Mg", "quadrupole_coupling_size_MHz": 2.24, "highest_NQR_line_MHz": 0.593}, "Mg3": {"Vzz_1e21_V_per_m2": 0.34, "asymmetry": 0.8, "Vzz_axis": "at 90° to its shortest bond (to Si)", "isotope": "25Mg", "quadrupole_coupling_size_MHz": 1.65, "highest_NQR_line_MHz": 0.453}, "Si1": {"Vzz_1e21_V_per_m2": 2.23, "asymmetry": 0.42}, "Si2": {"Vzz_1e21_V_per_m2": 1.9, "asymmetry": 0.3}, "Si3": {"Vzz_1e21_V_per_m2": -1.58, "asymmetry": 0.83}}}, "structure": {"cell": {"a": 4.318, "b": 6.26, "c": 8.928, "alpha": 76.51, "beta": 89.85, "gamma": 74.04}, "sites": [["Mg", "2i", 0.0818, 0.4183, 0.3313], ["Mg", "2i", 0.1676, 0.2138, 0.0105], ["Mg", "2i", 0.2671, 0.0078, 0.6677], ["Si", "2i", 0.3157, 0.788, 0.1972], ["Si", "2i", 0.3576, 0.7055, 0.4724], ["Si", "2i", 0.4214, 0.5722, 0.8657]], "relaxed_in": "r²SCAN", "starting_structure": "a calculated one from the Alexandria database"}, "ground_state": {"method": "r²SCAN", "program": "dft", "energy_above_hull_meV_per_atom": 148, "magnetic_order": "none"}, "notes_on_the_results": {"notes": ["At Si1, Si2 and Si3, a coarser mesh of k-points may change the gradient by up to a quarter, or by 0.04 × 10²¹ V/m² where it is small.", "Where the asymmetry is near 1, Vzz's sign and axis say little.", "The remaining notes are on the crystal's structure and ground state.", "Another structure of this formula, one built by analogy with a form of SrSi, in space group Pnma, lies 33 meV per atom below the crystal."]}, "run_times": {"this_property": ["r²SCAN single point with electric field gradients, 2 runs (12 atoms): 8 s (480 k-points) and 13 s (900 k-points) on 16 vCPUs (AMD EPYC)."]}}